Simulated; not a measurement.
{"formula": "Y4NiRh3", "space_group": "Pmmm", "property": "electric field gradients and quadrupole couplings", "method": {"name": "r²SCAN", "program": "our DFT code", "known_error": "In our tests on 74 crystals, 83 quadrupole couplings of various elements lay typically 10% from the measured ones, and within 25% four times in five, though small ones can be far off."}, "notes": ["The gradients are for atoms at rest. Vzz is the tensor's principal value of largest size. A coupling is the size of eQVzz/h, for the isotope's tabulated quadrupole moment Q (Stone, IAEA, INDC(NDS)-0833, 2021). A site's number counts its element's sites in the structure's order.", "The gradient at Ni is less sure than the known error says. In our repeats of gradients over 0.3 × 10²¹ V/m² that passed our other checks, our DFT code's and VASP's sizes differed by over a quarter at 17 of 48 sites of Ni and 12 of 44 of Ir, against 4% of all others."], "caution": "Some of these results are doubtful; see the notes after them.", "structure": {"cell": {"a": 3.383, "b": 4.833, "c": 9.667}, "sites": [["Y", "1a", 0, 0, 0], ["Y", "1c", 0, 0, 0.5], ["Y", "2r", 0, 0.5, 0.2478], ["Ni", "1f", 0.5, 0.5, 0], ["Rh", "1h", 0.5, 0.5, 0.5], ["Rh", "2s", 0.5, 0, 0.2498]], "relaxed_in": "r²SCAN", "starting_structure": "a calculated one from the Alexandria database"}, "values": {"sites": {"Y1": {"Vzz_1e21_V_per_m2": -2.47, "asymmetry": 0.92}, "Y2": {"Vzz_1e21_V_per_m2": 1.38, "asymmetry": 0.03}, "Y3": {"Vzz_1e21_V_per_m2": -1.64, "asymmetry": 0.05}, "Ni": {"Vzz_1e21_V_per_m2": 0.35, "asymmetry": 0.21, "Vzz_axis": "along c", "isotope": "61Ni", "quadrupole_coupling_size_MHz": 1.39, "highest_NQR_line_MHz": 0.699}, "Rh1": {"Vzz_1e21_V_per_m2": 1.13, "asymmetry": 0.97}, "Rh2": {"Vzz_1e21_V_per_m2": -1.42, "asymmetry": 0.15}}}, "ground_state": {"method": "r²SCAN", "program": "our DFT code", "energy_above_hull_meV_per_atom": 18, "magnetic_order": "none"}, "notes_on_the_results": {"notes": ["By Löwdin's projections, Ni's d orbitals hold 8.91 electrons, and dxy + dx²−y² − (dxz + dyz)/2 − dz² is 0.00, with z along the axis of Vzz. These counts move charge from anions to cations, so they compare only between sites with like neighbours, and to about 0.03 electron. A positive imbalance makes Vzz more positive, but uneven p orbitals, which aren't counted, often outweigh it.", "At Y1, Y2, Y3, Rh1 and Rh2, a coarser mesh of k-points may change the gradient by up to a quarter, or by 0.04 × 10²¹ V/m² where it is small.", "Where the asymmetry is near 1, Vzz's sign and axis say little."]}, "run_times": {"this_property": ["Our DFT code, r²SCAN single point with electric field gradients, 2 runs (8 atoms): 20 s (1,200 k-points) and 22 s (2,448 k-points) on 16 vCPUs (AMD EPYC).", "Our DFT code, r²SCAN single point (8 atoms, 576 k-points): 55 s on 4 vCPUs (AMD EPYC).", "Together these used 15 vCPU-minutes."]}}